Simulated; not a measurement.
{"formula": "BeO", "space_group": "P6_3mc", "property": "point defect", "of": {"defect": "interstitial Be"}, "method": {"name": "DD-RSH-CAM supercell at one k-point, with the atoms relaxed from where r²SCAN left them after a search in PBEsol, and corrected for its size, with r²SCAN's changes of energy in a larger supercell of 224 atoms", "program": "VASP 6.6.1, with our DFT code for the band gap and the permittivities, and pydefect 0.10.1 for the correction", "known_error": "This sort of defect wasn't checked systematically, but donors' levels deeper than 0.1 eV were 0.4 eV from measured ones on average, and anion vacancies' 0.2 eV; those tests had no larger supercell and no relaxation in the hybrid."}, "notes": ["Charges from +2 to 0 were calculated, in a supercell of 104 atoms whose images lie 9.7 Å apart. There, at one mean-value k-point, away from Γ, VASP relaxed six defect structures with PBEsol, and then, with r²SCAN, the best at each charge that the defect held. A relaxation stops, often at its first step in the second functional, once it is predicted to gain under 4 meV more in the first or 8 meV in the second, and that gain is counted. One that runs out of steps may have up to 50 meV left. The size correction (after Kumagai and Oba) uses a static permittivity of 6.7 to 7.5 by axis.", "Each charge's spin was chosen in PBEsol, at a k-point that splits degenerate levels, so a higher one may be the true one. Only the nearest neighbours are listed, so longer bonds may be left out.", "The remaining notes are on the crystal's structure and ground state.", "The gap in r²SCAN is typically 20 to 30% too narrow, by our tests."], "caution": "Some of these results are doubtful; see the notes after them.", "structure": {"cell": {"a": 2.691, "c": 4.37}, "sites": [["Be", "2b", "1/3", "2/3", 0], ["O", "2b", "1/3", "2/3", 0.3777]], "relaxed_in": "r²SCAN", "starting_structure": "a measured one from the Crystallography Open Database"}, "values": {"host_band_gap_eV": 11.71, "stable_charges": [2, 1, 0], "further_charges_may_be_stable": true, "transition_levels": [{"charges": "+2/+1", "above_valence_band_eV": 7.88, "below_conduction_band_eV": 3.83}, {"charges": "+1/0", "above_valence_band_eV": 7.95, "below_conduction_band_eV": 3.76}], "capture_of_a_carrier": {"charge_before": 1, "captures": "hole", "zero_phonon_line_eV": 7.88, "relaxation_energy_eV": 2.35, "mean_phonon_energy_meV": 107, "huang_rhys_factor": 22.0, "classical_barrier_to_nonradiative_capture_eV": 3.25, "emission_peak_if_radiative_eV": 5.53, "emission_width_at_300_K_eV": 1.2}}, "ground_state": {"method": "r²SCAN", "program": "our DFT code", "energy_above_hull_meV_per_atom": 0, "magnetic_order": "none"}, "notes_on_the_results": {"notes": ["VASP then relaxed the perfect cell and three of the defect's structures in DD-RSH-CAM, on the same lattice. The perfect cell's atoms hardly moved. The valence-band top is the perfect cell's highest level, moved by r²SCAN's step from its k-point to the true top, and the gap of 11.7 eV is DD-RSH-CAM's by our DFT code. DD-RSH-CAM's share of exact exchange falls from 100% at short range to 34% at long range, which is the inverse of the crystal's electronic permittivity, and is half way between at 0.3 Å.", "With r²SCAN, VASP also relaxed the states that are stable or nearly so in a larger supercell, of 224 atoms whose images lie 12.5 Å apart, and corrected them likewise. That changed their energies by −0.06 eV at +2, −0.06 eV at +1 and −0.13 eV at 0. DD-RSH-CAM wasn't run in that cell, and its energies at those charges are given the same changes.", "As the Fermi level rises through the gap, the defect's charge goes from +2 to +1, then 0. (+2/+1) lies 7.88 eV above the valence-band top and 3.83 eV below the conduction-band bottom. (+1/0) lies 7.95 eV above the valence-band top and 3.76 eV below the conduction-band bottom. No negative state was found to be stable in the gap.", "Counting from the valence-band top, the study from r²SCAN's energies, in HSE06's gap of 9.6 eV, has (+2/+1) at 6.43 eV; (+1/0) at 6.70 eV. That puts (+2/+1) 3.15 eV and (+1/0) 2.88 eV below HSE06's conduction-band bottom.", "At a charge of +2, it has 3 O at 1.56 Å. At a charge of +1, with one unpaired electron and 48% of the atoms' spin on one Be, it has 3 O at 1.56 Å. At a charge of 0, it has 3 O at 1.60 Å.", "The defect's own relaxation in DD-RSH-CAM gained 0.03 eV at +2, 0.02 eV at +1 and 0.03 eV at 0.", "At a charge of +1 the defect can capture a hole from the valence-band top, which frees 7.88 eV. The atoms then move, by 2.0 amu^½ Å in mass-weighted distance, and give 2.35 eV to phonons, so the emission peaks at 5.53 eV. Of that relaxation, 0.48 eV is the correction for the cell's size, mostly for the ions' polarisation beyond it. The motion and its forces are only those within the cell. By the forces that set off that motion, the phonons' mean energy is 107 meV, and so the Huang–Rhys factor is 22. That makes the band 1.18 eV wide at half its height in the cold, and 1.20 eV at 300 K. The two states' parabolas cross 3.3 eV up, which is the classical barrier to capture without light. Any error in DD-RSH-CAM's gap passes into these energies. Stiff modes rule the phonons' mean energy, so the Huang–Rhys factor is a lower bound. This hybrid's light wasn't checked against measurement.", "No run was made at a negative charge, since the search stops where PBEsol shows no level of the defect's own for more electrons, so such a state isn't ruled out.", "The charge +1 is stable by only 0.04 eV, which is within this method's error, so it may not be stable at all. In our tests on nine oxides of Zn, Cd or main-group metals, DD-RSH-CAM's gap was always wider than the measured one, by 0.7 eV on average. So this gap may be too wide, and levels may lie nearer one edge or both than is given."]}, "run_times": {"this_property": ["Our DFT code, r²SCAN DFPT permittivity and Born charges with their ground state (4 atoms, 486 k-points, 486-point k-mesh for the density and further k-points of its own for the field's response): 7 s on 4 vCPUs (Intel Xeon Platinum 8259CL).", "Our DFT code, RPA@r²SCAN dielectric matrix at one q-point with its ground state (4 atoms, 18 k-points, 246 empty bands, 150 eV screening cutoff): 2 s on 4 vCPUs (Intel Xeon).", "Our DFT code, DD-RSH-CAM single point (4 atoms, 245 k-points): 3 s on 16 vCPUs (Intel Xeon).", "Our DFT code, r²SCAN single point (4 atoms, 486 k-points): 7 s on 4 vCPUs (Intel Xeon Platinum 8259CL).", "Our DFT code, HSE06 single point (4 atoms, 245 k-points): 2 s on 16 vCPUs (AMD EPYC).", "Our DFT code, r²SCAN single point with band energies (4 atoms, 847 k-points, bands at 4 k-points): 4 s on 4 vCPUs (AMD EPYC).", "Our DFT code, r²SCAN DFPT Γ-point phonons, permittivity and Born charges with their ground state (4 atoms, 486 k-points, 486-point k-mesh for the density and further k-points of its own for the field's response): 9 s on 4 vCPUs (AMD EPYC).", "pydefect, finite-size charge corrections, 12 runs: 2 to 3 s each on 4 vCPUs, summing to 26 s.", "Its runs, timed or not, include those on the perfect crystal, and the semilocal search for the defect's structures."]}}